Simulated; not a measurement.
{"formula": "K3NaP2O6F2", "space_group": "P-3m1", "property": "phonon spectrum", "method": {"name": "harmonic phonons by finite displacements in r²SCAN", "program": "Our DFT code for the forces and phonopy 4.13 for the interpolation, with our own scripts for the force constants and sums", "known_error": "In our tests of r²SCAN, 11 of 136 crystals with a measured structure had an imaginary mode, and in 7 crystals whose lowest mode was at 20i to 73i cm⁻¹, VASP's lay within 9 cm⁻¹ of it."}, "notes": ["The LO–TO splitting is from Born charges and ε∞ found by perturbation theory in our DFT code with r²SCAN.", "The optical frequencies at Γ are without the shift of the longitudinal modes.", "The zone's boundary is listed only where a wave doubles the cell.", "A negative frequency is an imaginary one.", "The remaining notes are on the crystal's structure and ground state.", "The gap in r²SCAN is typically 20 to 30% too narrow, by our tests."], "caution": "Some of these results are doubtful; see the notes after them.", "structure": {"cell": {"a": 5.73, "c": 7.351}, "sites": [["K", "1a", 0, 0, 0], ["K", "2d", "1/3", "2/3", 0.3317], ["Na", "1b", 0, 0, 0.5], ["P", "2d", "1/3", "2/3", 0.7554], ["O", "6i", 0.1857, 0.8143, 0.7062], ["F", "2d", "1/3", "2/3", 0.9771]], "relaxed_in": "r²SCAN", "starting_structure": "a measured one from the Crystallography Open Database"}, "values": {"has_imaginary_modes": null, "highest_frequency_cm-1": 1223, "optical_frequencies_at_gamma_cm-1": [60, 60, 64, 64, 82, 82, 100, 115, 116, 116, 128, 134, 139, 139, 147, 147, 166, 175, 200, 200, 216, 364, 364, 367, 367, 520, 525, 525, 530, 530, 532, 708, 728, 1010, 1020, 1156, 1156, 1163, 1163], "highest_longitudinal_frequency_at_gamma_cm-1": 1223, "frequencies_at_zone_boundary_cm-1": {"A": [-12, -12, 45, 45, 67, 67, 95, 95, 101, 111, 113, 113, 114, 115, 139, 139, 146, 146, 152, 158, 188, 199, 199, 242, 364, 364, 368, 368, 527, 528, 528, 528, 528, 533, 732, 769, 1019, 1025, 1156, 1156, 1163, 1163], "M": [38, 57, 65, 71, 85, 89, 94, 100, 105, 106, 123, 127, 128, 130, 141, 148, 148, 153, 160, 169, 174, 195, 203, 220, 359, 367, 369, 378, 522, 524, 524, 532, 541, 542, 709, 716, 1008, 1012, 1154, 1165, 1177, 1222], "L": [41, 54, 79, 81, 81, 92, 105, 107, 115, 120, 122, 124, 131, 133, 140, 146, 152, 153, 157, 159, 171, 193, 202, 211, 362, 366, 370, 380, 519, 520, 527, 528, 537, 540, 720, 724, 1010, 1011, 1155, 1164, 1187, 1205]}, "dispersion_cm-1": {"(ζ, 0, 0)": {"ζ = 0": [0, 0, 0, 60, 60, 64, 66, 82, 82, 100, 115, 116, 117, 128, 134, 139, 147, 147, 166, 170, 175, 200, 216, 243, 364, 365, 367, 367, 520, 525, 530, 530, 532, 541, 708, 728, 1010, 1020, 1156, 1156, 1163, 1223], "ζ = 1/4*": [29, 44, 64, 64, 68, 77, 84, 90, 104, 105, 115, 122, 123, 128, 133, 141, 144, 145, 162, 170, 173, 202, 208, 233, 362, 367, 368, 372, 520, 523, 529, 532, 536, 542, 708, 723, 1009, 1016, 1155, 1165, 1167, 1223], "ζ = 1/2": [38, 57, 65, 71, 85, 89, 94, 100, 105, 106, 123, 127, 128, 130, 141, 148, 148, 153, 160, 169, 174, 195, 203, 220, 359, 367, 369, 378, 522, 524, 524, 532, 541, 542, 709, 716, 1008, 1012, 1154, 1165, 1177, 1222]}, "(ζ, ζ, 0)": {"ζ = 0": [0, 0, 0, 60, 60, 64, 66, 82, 82, 100, 115, 116, 117, 128, 134, 139, 147, 147, 166, 170, 175, 200, 216, 243, 364, 365, 367, 367, 520, 525, 530, 530, 532, 541, 708, 728, 1010, 1020, 1156, 1156, 1163, 1223], "ζ = 1/3*": [39, 58, 58, 88, 88, 100, 100, 103, 104, 121, 125, 130, 130, 138, 138, 144, 144, 144, 155, 168, 168, 199, 210, 210, 360, 367, 367, 379, 519, 523, 523, 529, 546, 546, 712, 712, 1009, 1009, 1167, 1167, 1171, 1217], "ζ = 1/2": [38, 57, 65, 71, 85, 89, 94, 100, 105, 106, 123, 127, 128, 130, 141, 148, 148, 153, 160, 169, 174, 195, 203, 220, 359, 367, 369, 378, 522, 524, 524, 532, 541, 542, 709, 716, 1008, 1012, 1154, 1165, 1177, 1222]}, "(0, 0, ζ)": {"ζ = 0": [0, 0, 0, 60, 60, 64, 64, 82, 82, 100, 115, 116, 116, 128, 139, 139, 139, 147, 147, 175, 185, 200, 200, 257, 364, 364, 367, 367, 525, 525, 530, 530, 531, 532, 728, 769, 1020, 1025, 1156, 1156, 1163, 1163], "ζ = 1/4*": [15, 15, 41, 41, 61, 75, 75, 85, 85, 101, 115, 115, 115, 136, 139, 139, 145, 146, 146, 159, 189, 200, 200, 251, 364, 364, 367, 367, 526, 526, 528, 529, 529, 533, 730, 769, 1020, 1025, 1156, 1156, 1163, 1163], "ζ = 1/2": [-12, -12, 45, 45, 67, 67, 95, 95, 101, 111, 113, 113, 114, 115, 139, 139, 146, 146, 152, 158, 188, 199, 199, 242, 364, 364, 368, 368, 527, 528, 528, 528, 528, 533, 732, 769, 1019, 1025, 1156, 1156, 1163, 1163]}}, "density_of_states": {"bin_width_cm-1": 100, "percent_of_modes": [17, 35, 6, 10, 0, 14, 0, 5, 0, 0, 5, 8, 2], "percent_imaginary": "<0.1"}, "mean_frequency_cm-1": null, "zero_point_energy_meV_per_atom": null, "vibrational_entropy_J_per_K_mol_atoms": null, "isochoric_heat_capacity_J_per_K_mol_atoms": null}, "ground_state": {"method": "r²SCAN", "program": "our DFT code", "energy_above_hull_meV_per_atom": 0, "magnetic_order": "none"}, "notes_on_the_results": {"notes": ["The force constants are from frozen waves at 4 distinct wavevectors, on a superlattice that is at least 11 Å across. One more wave was calculated, where the interpolation was imaginary.", "It isn't settled whether any mode is imaginary. The lowest calculated mode is 12i cm⁻¹ at A. That mode's stiffness is within the calculation's noise of zero. It has 47% of its kinetic energy on O, 36% on K and 11% on F. K moves furthest.", "The sums over the modes don't count as values, since they need every mode to be real, which is in doubt. With every imaginary mode taken as a real one of the same size, the sums over the zone give a mean frequency of 377 cm⁻¹, a zero-point energy of 70.1 meV per atom, and at 298 K an entropy of 25.6 and a heat capacity of 18.7 J/(K·mol of atoms). The lowest gap in the spectrum runs from 257 to 359 cm⁻¹.", "The dispersion's lines are in the reciprocal axes of the conventional cell, and run from Γ up to the wave that doubles the primitive cell. A point with * is interpolated, which is least sure for the lowest branches, and can make a real mode imaginary. At ζ = 0 the longitudinal modes have their shift for that direction. Here the interpolation may well make the lowest modes too soft."]}, "run_times": {"this_property": ["Our DFT code, r²SCAN single point, 16 runs (14 atoms): from 9 s to 17 s (both of those: 4×4×4 k-mesh) on 4 vCPUs (AMD EPYC), summing to 3.9 min.", "Our DFT code, r²SCAN single point, 40 runs: from 10 s (28 atoms, 32 k-points) to 27 s (70 atoms, 16 k-points) on 16 vCPUs (AMD EPYC), summing to 8.8 min.", "Our DFT code, r²SCAN DFPT permittivity and Born charges with their ground state (14 atoms, 48 k-points, further k-points of its own for the field's response): 10 s on 16 vCPUs (AMD EPYC).", "phonopy, phonon spectrum and thermal properties from given force constants (14 atoms): 4 s on 4 vCPUs (AMD EPYC).", "phonopy, phonon density of states from given force constants (14 atoms): 2 s on 4 vCPUs (AMD EPYC).", "phonopy, phonon dispersion from given force constants (14 atoms): 1 s on 4 vCPUs (AMD EPYC).", "Together these used 2.7 vCPU-hours."]}}